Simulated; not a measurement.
{"formula": "Ba(O2)F", "space_group": "Cm", "property": "magnetic ground state among collinear orders", "method": {"name": "r²SCAN", "program": "dft", "known_error": "On insulators without a U in our tests, it told rightly whether a magnet has a net moment or is an antiferromagnet in 124 of 135, missed measured ordered moments by 0.4 μB on average, and gave an order to 9 of 22 that really have none. Its competing phases and elements may have used any of our builds. Put on one zero, their energies agreed within 0.13 meV per atom in nine of ten, but about one magnetic run in fifty ended in another state."}, "notes": ["The moments are spins alone, and a site's is that within a sphere whose radius is about 0.4 of its atom's shortest bond.", "A label such as O1 counts that element's sites, in the structure's order.", "Where the moments lie on non-metals, the gap in r²SCAN can be far narrower than a hybrid functional's."], "caution": "Some of these results are doubtful; see the notes after them.", "values": {"magnetic_order": "ferromagnetic", "kind_of_order_is_decided_in_this_method": false, "net_moment_μB_per_formula_unit": 1.0, "magnetisation_T": 0.17, "site_moments_μB": {"O1": 0.28, "O2": 0.35}, "list_of_orders_from_another_structure_or_filling": [{"order": "parallel spins", "energy_meV_per_magnetic_atom": 0}, {"order": "spins opposed in 2/3 of the O1–O2 pairs at 3.31 Å", "energy_meV_per_magnetic_atom": 12.2}, {"order": "spins opposed in 1/3 of the O1–O2 pairs at 3.31 Å", "energy_meV_per_magnetic_atom": 14.5}, {"order": "spins opposed in all of the O1–O2 pairs at 3.31 Å", "energy_meV_per_magnetic_atom": 78}]}, "structure": {"cell": {"a": 7.218, "b": 4.502, "c": 4.446, "beta": 111.68}, "sites": [["Ba", "2a", 0, 0, 0], ["O", "2a", 0.2473, 0, 0.6476], ["O", "2a", 0.377, 0, 0.4992], ["F", "2a", 0.6898, 0, 0.1521]], "relaxed_in": "r²SCAN", "starting_structure": "a calculated one from the Alexandria database"}, "ground_state": {"method": "r²SCAN", "program": "dft", "energy_above_hull_meV_per_atom": 95}, "notes_on_the_results": {"notes": ["By their coarse meshes of k-points, the list's energies can be several meV off.", "The runs in the list of orders had another structure, spin state or filling of the orbitals than the ground state, so their energies don't measure the coupling of its spins.", "The crystal's relaxation began in space group R3m with 4 atoms in the primitive cell, and didn't keep that symmetry.", "The magnetic order is undecided, since the lowest states are too close to rank with confidence. One of them has opposed spins and no net moment, and the values are for another.", "This is the lowest state found from seven collinear starts. The list's distances and energies, per O, are from rougher runs with fewer k-points, on the structure to which parallel spins first relaxed. With the two compared states relaxed and with the full k-points, the best other state (spins opposed in 1/3 of the pairs at 3.31 Å) lies 0.5 meV per O higher. The gap depends on the order: in r²SCAN and on the same k-points, another state, with opposed spins and no net moment, has a gap that is 0.18 eV wider. The list leaves out the state without moments, which lies at +147. In the list, the states at 0, +14.5 and +78 are metals.", "Parallel spins gain 23 meV per O by a distortion that changes the crystal's symmetry, to which an opposed order led, and the comparison allows for that."]}}